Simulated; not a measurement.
{"formula": "Pd5Cu4Ag", "space_group": "P4/mmm", "property": "electric field gradients and quadrupole couplings", "method": {"name": "r²SCAN", "program": "our DFT code", "known_error": "In our tests on 74 crystals, 83 quadrupole couplings of various elements lay typically 10% from the measured ones, and within 25% four times in five, though small ones can be far off."}, "notes": ["The gradients are for atoms at rest. Vzz is the tensor's principal value of largest size. A coupling is the size of eQVzz/h, for the isotope's tabulated quadrupole moment Q (Stone, IAEA, INDC(NDS)-0833, 2021). A site's number counts its element's sites in the structure's order."], "caution": "Some of these results are doubtful; see the notes after them.", "values": {"sites": {"Pd1": {"Vzz_1e21_V_per_m2": null}, "Pd2": {"Vzz_1e21_V_per_m2": 0.31, "asymmetry": 0.0, "isotope": "105Pd", "quadrupole_coupling_size_MHz": 5.0, "highest_NQR_line_MHz": 1.5}, "Pd3": {"Vzz_1e21_V_per_m2": 0.18, "asymmetry": 0.0, "isotope": "105Pd", "quadrupole_coupling_size_MHz": 2.84, "highest_NQR_line_MHz": 0.853}, "Cu1": {"Vzz_1e21_V_per_m2": -0.04}, "Cu2": {"Vzz_1e21_V_per_m2": -0.13, "asymmetry": 0.0, "Vzz_axis": "along c", "isotope": "63Cu", "quadrupole_coupling_size_MHz": 0.703, "highest_NQR_line_MHz": 0.352}, "Ag": {"Vzz_1e21_V_per_m2": -0.41, "asymmetry": 0.0}}}, "structure": {"cell": {"a": 2.97, "c": 15.662}, "sites": [["Pd", "1a", 0, 0, 0], ["Pd", "2g", 0, 0, 0.1913], ["Pd", "2g", 0, 0, 0.3818], ["Cu", "2h", 0.5, 0.5, 0.0957], ["Cu", "2h", 0.5, 0.5, 0.2871], ["Ag", "1d", 0.5, 0.5, 0.5]], "relaxed_in": "r²SCAN", "starting_structure": "a calculated one from the Alexandria database"}, "ground_state": {"method": "r²SCAN", "program": "our DFT code", "energy_above_hull_meV_per_atom": 7, "magnetic_order": "none"}, "notes_on_the_results": {"notes": ["In 10²¹ V/m², Vzz comes out as +0.17 (asymmetry 0.00) at Pd1. That isn't given as a value, since it changes much with the k-points.", "At Cu1, a coarser mesh of k-points changes the gradient by 19%.", "At Cu2, a coarser mesh of k-points changes the gradient by 25%.", "By Löwdin's projections, Cu1's d orbitals hold 9.76 electrons, and dxy + dx²−y² − (dxz + dyz)/2 − dz² is 0.00, with z along the axis of Vzz; Cu2's d orbitals hold 9.76 electrons, and dxy + dx²−y² − (dxz + dyz)/2 − dz² is −0.01, with z along the axis of Vzz. These counts move charge from anions to cations, so they compare only between sites with like neighbours, and to about 0.03 electron. A positive imbalance makes Vzz more positive, but uneven p orbitals, which aren't counted, often outweigh it.", "The gradient at Pd2 and Pd3 is what is left of large parts that cancel. In our repeats of gradients over 0.3 × 10²¹ V/m² that passed our other checks, our DFT code's and VASP's sizes differed by over a quarter at 3 of 36 sites of Pd and 12 of 55 of Pt.", "At Pd2, Pd3 and Ag, a coarser mesh of k-points may change the gradient by up to a quarter, or by 0.04 × 10²¹ V/m² where it is small.", "At Cu1 the asymmetry comes out as 0.00, with Vzz along c, and 63Cu's coupling and highest NQR line as 0.191 and 0.095 MHz. Only Vzz is given as a value, and it shows only that the gradient is near zero, since in a metal so small a one may be mostly the k-mesh's noise."]}, "run_times": {"this_property": ["Our DFT code, r²SCAN single point with electric field gradients (10 atoms, 2,904 k-points): 48 s on 16 vCPUs (Intel Xeon).", "Our DFT code, r²SCAN single point with electric field gradients (10 atoms, 1,350 k-points): 90 s on 4 vCPUs (Intel Xeon).", "Our DFT code, r²SCAN single point (10 atoms, 676 k-points): 91 s on 4 vCPUs (Intel Xeon).", "Together these used 25 vCPU-minutes."]}}